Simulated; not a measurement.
{"material": "amorphous Sc₀.₇Si₀.₃O₁N₀.₄₃ on GaN", "family": "amorphous insulators on GaN and silicon carbide", "design": {"channel": "GaN", "host": "Sc", "guest": "Si", "share": 0.3, "nitrogen": 0.3}, "what": "one periodic stack of amorphous Sc₀.₇Si₀.₃O₁N₀.₄₃ and GaN(0001), with two interfaces", "formula": "Ga120Sc35H18N143O57Si15", "method": "Quenched from the melt with the learned potential PET-MAD, and partly relaxed in r²SCAN with the channel's inner planes held. The barriers use this stack's line-up, HSE06 edges for the channel, and dielectric-dependent PBE0 edges for the vibrating glass. The channel is two mirrored halves, whose backs are capped with hydrogen and face each other across a gap.", "check_against_measurements": {"summary": "Barriers for holes were compared with 18 photoemission values from three groups, mostly of simple oxides on GaN. A change of insulator within one group's values was 0.63 eV off, against 1.03 eV for predicting no change, but among the metal oxides alone it was hardly better than predicting no change. Barriers for electrons failed the same check (1.6 eV off, no better than no change), and oxynitrides, the interface's own dipole and the other properties are unchecked.", "properties": {"barrier for holes": {"bar": "missed, with an error in a change of 0.63 eV, where 0.5 was allowed and predicting no change gives 1.03", "least_change_taken_as_resolved": "0.65 eV"}}, "failed": {"barrier for electrons": "an error in a change of 1.63 eV, against a bar of 0.50 and 1.60 for predicting no change"}}, "known_limit": "Against 12 measured cases on GaN and SiC, ten of this method's conduction edges were within about 0.8 eV, as often high as low. MgO's was about 3 eV too low, and that of an oxide of Al and Ti 1.5 eV too high. So a change in the barrier for electrons between insulators was no better than predicting none.", "caveats": ["By our own rule, a cell is partly crystallised if its cations' strongest Bragg peak is over half a perfect crystal's. Glassy ones have 0.15 to 0.4 of it, and some lie between.", "The hybrid's gaps of these glasses can miss those of real films by about 2 eV either way. Silica's is 9.9 eV against a measured 8.9 (Afanas'ev and Stesmans, 2000), and MgO's barriers on GaN are 2.3 eV for holes and 0.1 for electrons, against a measured 1.2 and 2.8 (Supardan and colleagues, 2019)."], "quench_ps": 13.8, "partly_crystallised": false, "strongest_bragg_peak_of_the_cations": 0.349, "barriers_ev": {"electrons": 1.692, "holes": -0.002}, "r2scan_gap_at_one_k_point_ev": 1.811, "largest_force_left_ev_angstrom": 0.098, "structure_from_learned_potential": {"lattice_angstrom": [[9.567, 5.524, 0.0], [-9.567, 5.524, 0.0], [0.0, 0.0, 46.911]], "sites_fractional": [["Ga", 0.9999, 0.5038, 0.6016], ["Ga", 0.1735, 0.8413, 0.5962], ["Ga", 0.0039, 0.0026, 0.5971], ["Ga", 0.1693, 0.3384, 0.5951], ["Ga", 0.3303, 0.6735, 0.5973], ["Ga", 0.3342, 0.1746, 0.5961], ["Ga", 0.5, 0.5087, 0.5978], ["Ga", 0.668, 0.8457, 0.5976], ["Ga", 0.5045, 0.0059, 0.601], ["Ga", 0.6632, 0.3371, 0.6019], ["Ga", 0.8345, 0.6732, 0.5987], ["Ga", 0.8345, 0.1704, 0.5963], ["N", 0.1622, 0.6679, 0.5842], ["N", 0.3423, 0.0099, 0.5844], ["N", 0.166, 0.1702, 0.5826], ["N", 0.3353, 0.5086, 0.584], ["N", 0.4993, 0.8392, 0.5847], ["N", 0.5018, 0.3433, 0.5844], ["N", 0.6684, 0.6761, 0.5856], ["N", 0.837, 0.0042, 0.5838], ["N", 0.6679, 0.1722, 0.5854], ["N", 0.8316, 0.5029, 0.5868], ["N", 0.0017, 0.8357, 0.5842], ["N", 0.9997, 0.3397, 0.5849], ["Ga", 0.1651, 0.6657, 0.5428], ["Ga", 0.3356, 0.0015, 0.5428], ["Ga", 0.1665, 0.1666, 0.5418], ["Ga", 0.3343, 0.5015, 0.5423], ["Ga", 0.4998, 0.8346, 0.5429], ["Ga", 0.5012, 0.3349, 0.5429], ["Ga", 0.6672, 0.6679, 0.5431], ["Ga", 0.834, 0.0004, 0.5423], ["Ga", 0.6658, 0.1674, 0.5435], ["Ga", 0.833, 0.4997, 0.5442], ["Ga", 1.0, 0.8333, 0.5426], ["Ga", 0.9995, 0.3349, 0.5428], ["N", 0.0, 0.5, 0.5291], ["N", 0.1667, 0.8333, 0.5291], ["N", 0.0, 0.0, 0.5291], ["N", 0.1667, 0.3333, 0.5291], ["N", 0.3333, 0.6667, 0.5291], ["N", 0.3333, 0.1667, 0.5291], ["N", 0.5, 0.5, 0.5291], ["N", 0.6667, 0.8333, 0.5291], ["N", 0.5, 0.0, 0.5291], ["N", 0.6667, 0.3333, 0.5291], ["N", 0.8333, 0.6667, 0.5291], ["N", 0.8333, 0.1667, 0.5291], ["Ga", 0.0, 0.5, 0.4874], ["Ga", 0.1667, 0.8333, 0.4874], ["Ga", 0.0, 0.0, 0.4874], ["Ga", 0.1667, 0.3333, 0.4874], ["Ga", 0.3333, 0.6667, 0.4874], ["Ga", 0.3333, 0.1667, 0.4874], ["Ga", 0.5, 0.5, 0.4874], ["Ga", 0.6667, 0.8333, 0.4874], ["Ga", 0.5, 0.0, 0.4874], ["Ga", 0.6667, 0.3333, 0.4874], ["Ga", 0.8333, 0.6667, 0.4874], ["Ga", 0.8333, 0.1667, 0.4874], ["N", 0.1667, 0.6667, 0.4737], ["N", 0.3333, 1.0, 0.4737], ["N", 0.1667, 0.1667, 0.4737], ["N", 0.3333, 0.5, 0.4737], ["N", 0.5, 0.8333, 0.4737], ["N", 0.5, 0.3333, 0.4737], ["N", 0.6667, 0.6667, 0.4737], ["N", 0.8333, 1.0, 0.4737], ["N", 0.6667, 0.1667, 0.4737], ["N", 0.8333, 0.5, 0.4737], ["N", 0.0, 0.8333, 0.4737], ["N", 1.0, 0.3333, 0.4737], ["Ga", 0.1667, 0.6667, 0.432], ["Ga", 0.3333, 1.0, 0.432], ["Ga", 0.1667, 0.1667, 0.432], ["Ga", 0.3333, 0.5, 0.432], ["Ga", 0.5, 0.8333, 0.432], ["Ga", 0.5, 0.3333, 0.432], ["Ga", 0.6667, 0.6667, 0.432], ["Ga", 0.8333, 1.0, 0.432], ["Ga", 0.6667, 0.1667, 0.432], ["Ga", 0.8333, 0.5, 0.432], ["Ga", 0.0, 0.8333, 0.432], ["Ga", 1.0, 0.3333, 0.432], ["N", 0.0, 0.5, 0.4184], ["N", 0.1667, 0.8333, 0.4184], ["N", 0.0, 0.0, 0.4184], ["N", 0.1667, 0.3333, 0.4184], ["N", 0.3333, 0.6667, 0.4184], ["N", 0.3333, 0.1667, 0.4184], ["N", 0.5, 0.5, 0.4184], ["N", 0.6667, 0.8333, 0.4184], ["N", 0.5, 0.0, 0.4184], ["N", 0.6667, 0.3333, 0.4184], ["N", 0.8333, 0.6667, 0.4184], ["N", 0.8333, 0.1667, 0.4184], ["Ga", 0.0, 0.5, 0.3766], ["Ga", 0.1667, 0.8333, 0.3766], ["Ga", 0.0, 0.0, 0.3766], ["Ga", 0.1667, 0.3333, 0.3766], ["Ga", 0.3333, 0.6667, 0.3766], ["Ga", 0.3333, 0.1667, 0.3766], ["Ga", 0.5, 0.5, 0.3766], ["Ga", 0.6667, 0.8333, 0.3766], ["Ga", 0.5, 0.0, 0.3766], ["Ga", 0.6667, 0.3333, 0.3766], ["Ga", 0.8333, 0.6667, 0.3766], ["Ga", 0.8333, 0.1667, 0.3766], ["N", 0.1667, 0.6667, 0.363], ["N", 0.3333, 1.0, 0.363], ["N", 0.1667, 0.1667, 0.363], ["N", 0.3333, 0.5, 0.363], ["N", 0.5, 0.8333, 0.363], ["N", 0.5, 0.3333, 0.363], ["N", 0.6667, 0.6667, 0.363], ["N", 0.8333, 1.0, 0.363], ["N", 0.6667, 0.1667, 0.363], ["N", 0.8333, 0.5, 0.363], ["N", 0.0, 0.8333, 0.363], ["N", 1.0, 0.3333, 0.363], ["H", 0.3333, 1.0, 0.3413], ["H", 0.1667, 0.1667, 0.3413], ["H", 0.3333, 0.5, 0.3413], ["H", 0.5, 0.8333, 0.3413], ["H", 0.6667, 0.6667, 0.3413], ["H", 0.6667, 0.1667, 0.3413], ["H", 0.8333, 0.5, 0.3413], ["H", 0.0, 0.8333, 0.3413], ["H", 1.0, 0.3333, 0.3413], ["Ga", 0.9977, 0.4946, 0.9973], ["Ga", 0.1713, 0.8305, 0.0007], ["Ga", 0.98, 0.9795, 1.0], ["Ga", 0.1646, 0.329, 0.0022], ["Ga", 0.3335, 0.6664, 0.0024], ["Ga", 0.3284, 0.1569, 0.9997], ["Ga", 0.4912, 0.5017, 0.9999], ["Ga", 0.6824, 0.8309, 0.0005], ["Ga", 0.5088, 0.0032, 0.9971], ["Ga", 0.6719, 0.341, 0.0011], ["Ga", 0.8321, 0.6842, 0.9994], ["Ga", 0.8354, 0.1594, 0.0008], ["N", 0.1625, 0.6599, 0.0135], ["N", 0.3401, 0.9971, 0.0133], ["N", 0.1577, 0.1553, 0.0116], ["N", 0.3273, 0.4968, 0.0157], ["N", 0.5081, 0.8342, 0.0113], ["N", 0.4957, 0.3314, 0.0122], ["N", 0.6573, 0.6558, 0.0156], ["N", 0.8325, 0.0009, 0.0172], ["N", 0.6715, 0.1717, 0.0129], ["N", 0.8397, 0.5116, 0.0117], ["N", 0.009, 0.8325, 0.0148], ["N", 0.9973, 0.3318, 0.0132], ["Ga", 0.1651, 0.6652, 0.0553], ["Ga", 0.3348, 0.9996, 0.055], ["Ga", 0.165, 0.1641, 0.0547], ["Ga", 0.3334, 0.4998, 0.0564], ["Ga", 0.5023, 0.8346, 0.0545], ["Ga", 0.4995, 0.3336, 0.0547], ["Ga", 0.6655, 0.665, 0.0561], ["Ga", 0.8334, 0.0003, 0.0571], ["Ga", 0.6671, 0.1668, 0.0549], ["Ga", 0.8354, 0.5028, 0.0545], ["Ga", 0.0012, 0.8332, 0.0558], ["Ga", 0.9992, 0.3336, 0.0552], ["N", 0.0, 0.5, 0.069], ["N", 0.1667, 0.8333, 0.069], ["N", 0.0, 0.0, 0.069], ["N", 0.1667, 0.3333, 0.069], ["N", 0.3333, 0.6667, 0.069], ["N", 0.3333, 0.1667, 0.069], ["N", 0.5, 0.5, 0.069], ["N", 0.6667, 0.8333, 0.069], ["N", 0.5, 0.0, 0.069], ["N", 0.6667, 0.3333, 0.069], ["N", 0.8333, 0.6667, 0.069], ["N", 0.8333, 0.1667, 0.069], ["Ga", 0.0, 0.5, 0.1107], ["Ga", 0.1667, 0.8333, 0.1107], ["Ga", 0.0, 0.0, 0.1107], ["Ga", 0.1667, 0.3333, 0.1107], ["Ga", 0.3333, 0.6667, 0.1107], ["Ga", 0.3333, 0.1667, 0.1107], ["Ga", 0.5, 0.5, 0.1107], ["Ga", 0.6667, 0.8333, 0.1107], ["Ga", 0.5, 0.0, 0.1107], ["Ga", 0.6667, 0.3333, 0.1107], ["Ga", 0.8333, 0.6667, 0.1107], ["Ga", 0.8333, 0.1667, 0.1107], ["N", 0.1667, 0.6667, 0.1244], ["N", 0.3333, 1.0, 0.1244], ["N", 0.1667, 0.1667, 0.1244], ["N", 0.3333, 0.5, 0.1244], ["N", 0.5, 0.8333, 0.1244], ["N", 0.5, 0.3333, 0.1244], ["N", 0.6667, 0.6667, 0.1244], ["N", 0.8333, 1.0, 0.1244], ["N", 0.6667, 0.1667, 0.1244], ["N", 0.8333, 0.5, 0.1244], ["N", 0.0, 0.8333, 0.1244], ["N", 1.0, 0.3333, 0.1244], ["Ga", 0.1667, 0.6667, 0.1661], ["Ga", 0.3333, 1.0, 0.1661], ["Ga", 0.1667, 0.1667, 0.1661], ["Ga", 0.3333, 0.5, 0.1661], ["Ga", 0.5, 0.8333, 0.1661], ["Ga", 0.5, 0.3333, 0.1661], ["Ga", 0.6667, 0.6667, 0.1661], ["Ga", 0.8333, 1.0, 0.1661], ["Ga", 0.6667, 0.1667, 0.1661], ["Ga", 0.8333, 0.5, 0.1661], ["Ga", 0.0, 0.8333, 0.1661], ["Ga", 1.0, 0.3333, 0.1661], ["N", 0.0, 0.5, 0.1797], ["N", 0.1667, 0.8333, 0.1797], ["N", 0.0, 0.0, 0.1797], ["N", 0.1667, 0.3333, 0.1797], ["N", 0.3333, 0.6667, 0.1797], ["N", 0.3333, 0.1667, 0.1797], ["N", 0.5, 0.5, 0.1797], ["N", 0.6667, 0.8333, 0.1797], ["N", 0.5, 0.0, 0.1797], ["N", 0.6667, 0.3333, 0.1797], ["N", 0.8333, 0.6667, 0.1797], ["N", 0.8333, 0.1667, 0.1797], ["Ga", 0.0, 0.5, 0.2215], ["Ga", 0.1667, 0.8333, 0.2215], ["Ga", 0.0, 0.0, 0.2215], ["Ga", 0.1667, 0.3333, 0.2215], ["Ga", 0.3333, 0.6667, 0.2215], ["Ga", 0.3333, 0.1667, 0.2215], ["Ga", 0.5, 0.5, 0.2215], ["Ga", 0.6667, 0.8333, 0.2215], ["Ga", 0.5, 0.0, 0.2215], ["Ga", 0.6667, 0.3333, 0.2215], ["Ga", 0.8333, 0.6667, 0.2215], ["Ga", 0.8333, 0.1667, 0.2215], ["N", 0.1667, 0.6667, 0.2351], ["N", 0.3333, 1.0, 0.2351], ["N", 0.1667, 0.1667, 0.2351], ["N", 0.3333, 0.5, 0.2351], ["N", 0.5, 0.8333, 0.2351], ["N", 0.5, 0.3333, 0.2351], ["N", 0.6667, 0.6667, 0.2351], ["N", 0.8333, 1.0, 0.2351], ["N", 0.6667, 0.1667, 0.2351], ["N", 0.8333, 0.5, 0.2351], ["N", 0.0, 0.8333, 0.2351], ["N", 1.0, 0.3333, 0.2351], ["H", 0.3333, 1.0, 0.2568], ["H", 0.1667, 0.1667, 0.2568], ["H", 0.3333, 0.5, 0.2568], ["H", 0.5, 0.8333, 0.2568], ["H", 0.6667, 0.6667, 0.2568], ["H", 0.6667, 0.1667, 0.2568], ["H", 0.8333, 0.5, 0.2568], ["H", 0.0, 0.8333, 0.2568], ["H", 1.0, 0.3333, 0.2568], ["Sc", 0.8092, 0.4391, 0.9277], ["O", 0.1957, 0.861, 0.6347], ["Sc", 0.0005, 0.2852, 0.9354], ["O", 0.5506, 0.0848, 0.8818], ["Sc", 0.3876, 0.7463, 0.733], ["O", 0.3077, 0.0687, 0.8994], ["O", 0.7381, 0.9967, 0.8903], ["N", 0.617, 0.3128, 0.6407], ["O", 0.9949, 0.4456, 0.7854], ["O", 0.281, 0.0666, 0.7295], ["O", 0.8713, 0.2893, 0.7278], ["Sc", 0.9588, 0.8395, 0.7713], ["O", 0.3932, 0.9198, 0.7101], ["Sc", 0.668, 0.6993, 0.6559], ["N", 0.084, 0.0289, 0.8466], ["O", 0.9973, 0.5103, 0.6417], ["N", 0.3516, 0.4037, 0.6922], ["Si", 0.7625, 0.3894, 0.8546], ["Sc", 0.3374, 0.9864, 0.9366], ["O", 0.4865, 0.7999, 0.8585], ["O", 0.9888, 0.7772, 0.8703], ["Sc", 0.2717, 0.5127, 0.6608], ["N", 0.5117, 0.6356, 0.814], ["O", 0.094, 0.2322, 0.9036], ["Sc", 0.162, 0.6683, 0.9355], ["O", 0.5575, 0.5642, 0.8698], ["Sc", 0.8144, 0.4813, 0.7908], ["O", 0.3281, 0.8865, 0.8307], ["N", 0.7556, 0.7049, 0.9062], ["O", 0.1263, 0.0639, 0.7862], ["O", 0.8304, 0.6908, 0.6392], ["N", 0.5641, 0.384, 0.9094], ["O", 0.6686, 0.5434, 0.804], ["N", 0.8062, 0.2633, 0.8599], ["O", 0.9851, 0.2114, 0.8027], ["O", 0.627, 0.6186, 0.6972], ["N", 0.1061, 0.1305, 0.6895], ["O", 0.0259, 0.0131, 0.6365], ["O", 0.777, 0.9864, 0.6849], ["Sc", 0.9873, 0.6695, 0.6594], ["O", 0.8376, 0.1413, 0.6363], ["N", 0.741, 0.7819, 0.7758], ["O", 0.0922, 0.3644, 0.6872], ["Si", 0.3099, 0.5021, 0.9499], ["Sc", 0.4846, 0.4417, 0.833], ["O", 0.5513, 0.1544, 0.7359], ["N", 0.7907, 0.8011, 0.8376], ["N", 0.0046, 0.9239, 0.9182], ["O", 0.196, 0.8268, 0.9615], ["Sc", 0.1298, 0.0723, 0.8894], ["O", 0.1744, 0.6695, 0.7309], ["O", 0.6729, 0.8691, 0.6384], ["Sc", 0.9687, 0.3498, 0.8266], ["O", 0.6852, 0.287, 0.7816], ["N", 0.4327, 0.1472, 0.6807], ["O", 0.5908, 0.8914, 0.7422], ["O", 0.3282, 0.7062, 0.7783], ["Sc", 0.8098, 0.6299, 0.7219], ["O", 0.0133, 0.8029, 0.8134], ["Si", 0.6896, 0.7081, 0.8091], ["Si", 0.1824, 0.295, 0.7036], ["O", 0.3349, 0.3465, 0.7986], ["Si", 0.9365, 0.7616, 0.9035], ["Sc", 0.1478, 0.8395, 0.7242], ["Sc", 0.2753, 0.1979, 0.7616], ["Sc", 0.9762, 0.2626, 0.7607], ["N", 0.8896, 0.5552, 0.6943], ["O", 0.9713, 0.6492, 0.9202], ["O", 0.783, 0.4984, 0.8816], ["Sc", 0.3856, 0.8922, 0.8714], ["Si", 0.7006, 0.1188, 0.9452], ["N", 0.5337, 0.0061, 0.6433], ["Sc", 0.229, 0.9556, 0.8051], ["Si", 0.7211, 0.1375, 0.8851], ["N", 0.4041, 0.6775, 0.69], ["N", 0.456, 0.5022, 0.9597], ["O", 0.1604, 0.8439, 0.7694], ["Si", 0.7075, 0.9169, 0.7676], ["O", 0.2992, 0.6347, 0.9634], ["O", 0.3443, 0.1512, 0.9602], ["N", 0.7056, 0.1683, 0.6801], ["Sc", 0.4847, 0.5194, 0.7753], ["Sc", 0.4659, 0.2273, 0.8799], ["O", 0.2542, 0.5085, 0.9175], ["O", 0.1712, 0.3533, 0.9623], ["Sc", 0.2385, 0.3942, 0.8812], ["Sc", 0.7085, 0.0919, 0.7216], ["Sc", 0.9265, 0.9944, 0.7131], ["O", 0.1711, 0.3445, 0.6343], ["O", 0.6357, 0.9377, 0.7964], ["Sc", 0.8974, 0.3775, 0.6887], ["O", 0.8957, 0.6246, 0.7613], ["N", 0.7748, 0.2325, 0.9176], ["Sc", 0.19, 0.0202, 0.6598], ["O", 0.2938, 0.8142, 0.9096], ["N", 0.5369, 0.033, 0.9561], ["Si", 0.46, 0.5715, 0.7046], ["N", 0.9555, 0.8388, 0.7262], ["O", 0.5976, 0.3372, 0.8462], ["N", 0.8493, 0.0511, 0.7496], ["N", 0.828, 0.8325, 0.974], ["Sc", 0.1289, 0.6444, 0.7709], ["O", 0.1607, 0.2856, 0.739], ["O", 0.9871, 0.4637, 0.9545], ["O", 0.5025, 0.3521, 0.7559], ["Sc", 0.4937, 0.3455, 0.949], ["Sc", 0.8252, 0.8952, 0.9329], ["Si", 0.5748, 0.1686, 0.6602], ["Sc", 0.4547, 0.7955, 0.8124], ["Sc", 0.3429, 0.8317, 0.6645], ["O", 0.6854, 0.3821, 0.962], ["Sc", 0.024, 0.1771, 0.654], ["O", 0.5005, 0.5289, 0.6387], ["O", 0.3319, 0.2939, 0.8627], ["Si", 0.7033, 0.0268, 0.6567], ["Si", 0.657, 0.5396, 0.8923], ["Si", 0.9658, 0.8553, 0.8418], ["Si", 0.5399, 0.2305, 0.7661], ["Sc", 0.1416, 0.2015, 0.8209], ["O", 0.8777, 0.4839, 0.831], ["O", 0.1576, 0.8368, 0.6823], ["O", 0.4442, 0.5847, 0.7391], ["O", 0.3119, 0.1864, 0.6349], ["Sc", 0.6574, 0.7944, 0.8688], ["O", 0.1411, 0.3795, 0.8461], ["O", 0.3126, 0.6791, 0.6366], ["N", 0.8406, 0.1203, 0.9602], ["Sc", 0.4548, 0.3346, 0.6588], ["O", 0.4003, 0.1238, 0.784], ["Si", 0.4164, 0.0785, 0.7132]]}, "structure_after_r2scan": {"lattice_angstrom": [[9.567, 5.524, 0.0], [-9.567, 5.524, 0.0], [0.0, 0.0, 46.911]], "sites_fractional": [["Ga", 0.9992, 0.5023, 0.6012], ["Ga", 0.1777, 0.842, 0.5963], ["Ga", 0.0039, 0.9996, 0.597], ["Ga", 0.1688, 0.3359, 0.5951], ["Ga", 0.3305, 0.6703, 0.5974], ["Ga", 0.3341, 0.1721, 0.5965], ["Ga", 0.4992, 0.5051, 0.5983], ["Ga", 0.6678, 0.8412, 0.5974], ["Ga", 0.5052, 0.0033, 0.6006], ["Ga", 0.6639, 0.3329, 0.6018], ["Ga", 0.8316, 0.6695, 0.6], ["Ga", 0.8355, 0.1674, 0.5964], ["N", 0.1635, 0.6671, 0.5843], ["N", 0.345, 0.0108, 0.5835], ["N", 0.1661, 0.1679, 0.5826], ["N", 0.3353, 0.5059, 0.584], ["N", 0.4993, 0.8362, 0.5846], ["N", 0.5023, 0.3408, 0.5847], ["N", 0.6672, 0.6722, 0.5855], ["N", 0.837, 0.0009, 0.5836], ["N", 0.6694, 0.1695, 0.5852], ["N", 0.8307, 0.5013, 0.5867], ["N", 0.0021, 0.8316, 0.5849], ["N", 0.9996, 0.3376, 0.5847], ["Ga", 0.1653, 0.6658, 0.543], ["Ga", 0.336, 0.002, 0.5425], ["Ga", 0.1667, 0.1664, 0.5419], ["Ga", 0.3344, 0.5013, 0.5425], ["Ga", 0.4997, 0.8343, 0.543], ["Ga", 0.5011, 0.3346, 0.5433], ["Ga", 0.6671, 0.6673, 0.5432], ["Ga", 0.834, 0.0001, 0.5423], ["Ga", 0.666, 0.1672, 0.5435], ["Ga", 0.8327, 0.4997, 0.5444], ["Ga", 0.9998, 0.8324, 0.543], ["Ga", 0.9994, 0.3346, 0.5429], ["N", 0.0, 0.5, 0.5291], ["N", 0.1667, 0.8333, 0.5291], ["N", 0.0, 0.0, 0.5291], ["N", 0.1667, 0.3333, 0.5291], ["N", 0.3333, 0.6667, 0.5291], ["N", 0.3333, 0.1667, 0.5291], ["N", 0.5, 0.5, 0.5291], ["N", 0.6667, 0.8333, 0.5291], ["N", 0.5, 0.0, 0.5291], ["N", 0.6667, 0.3333, 0.5291], ["N", 0.8333, 0.6667, 0.5291], ["N", 0.8333, 0.1667, 0.5291], ["Ga", 0.0, 0.5, 0.4874], ["Ga", 0.1667, 0.8333, 0.4874], ["Ga", 0.0, 0.0, 0.4874], ["Ga", 0.1667, 0.3333, 0.4874], ["Ga", 0.3333, 0.6667, 0.4874], ["Ga", 0.3333, 0.1667, 0.4874], ["Ga", 0.5, 0.5, 0.4874], ["Ga", 0.6667, 0.8333, 0.4874], ["Ga", 0.5, 0.0, 0.4874], ["Ga", 0.6667, 0.3333, 0.4874], ["Ga", 0.8333, 0.6667, 0.4874], ["Ga", 0.8333, 0.1667, 0.4874], ["N", 0.1667, 0.6667, 0.4737], ["N", 0.3333, 1.0, 0.4737], ["N", 0.1667, 0.1667, 0.4737], ["N", 0.3333, 0.5, 0.4737], ["N", 0.5, 0.8333, 0.4737], ["N", 0.5, 0.3333, 0.4737], ["N", 0.6667, 0.6667, 0.4737], ["N", 0.8333, 1.0, 0.4737], ["N", 0.6667, 0.1667, 0.4737], ["N", 0.8333, 0.5, 0.4737], ["N", 0.0, 0.8333, 0.4737], ["N", 1.0, 0.3333, 0.4737], ["Ga", 0.1667, 0.6667, 0.432], ["Ga", 0.3333, 1.0, 0.432], ["Ga", 0.1667, 0.1667, 0.432], ["Ga", 0.3333, 0.5, 0.432], ["Ga", 0.5, 0.8333, 0.432], ["Ga", 0.5, 0.3333, 0.432], ["Ga", 0.6667, 0.6667, 0.432], ["Ga", 0.8333, 1.0, 0.432], ["Ga", 0.6667, 0.1667, 0.432], ["Ga", 0.8333, 0.5, 0.432], ["Ga", 0.0, 0.8333, 0.432], ["Ga", 1.0, 0.3333, 0.432], ["N", 0.0, 0.5, 0.4184], ["N", 0.1667, 0.8333, 0.4184], ["N", 0.0, 0.0, 0.4184], ["N", 0.1667, 0.3333, 0.4184], ["N", 0.3333, 0.6667, 0.4184], ["N", 0.3333, 0.1667, 0.4184], ["N", 0.5, 0.5, 0.4184], ["N", 0.6667, 0.8333, 0.4184], ["N", 0.5, 0.0, 0.4184], ["N", 0.6667, 0.3333, 0.4184], ["N", 0.8333, 0.6667, 0.4184], ["N", 0.8333, 0.1667, 0.4184], ["Ga", 0.0, 0.5, 0.3766], ["Ga", 0.1667, 0.8333, 0.3766], ["Ga", 0.0, 0.0, 0.3766], ["Ga", 0.1667, 0.3333, 0.3766], ["Ga", 0.3333, 0.6667, 0.3766], ["Ga", 0.3333, 0.1667, 0.3766], ["Ga", 0.5, 0.5, 0.3766], ["Ga", 0.6667, 0.8333, 0.3766], ["Ga", 0.5, 0.0, 0.3766], ["Ga", 0.6667, 0.3333, 0.3766], ["Ga", 0.8333, 0.6667, 0.3766], ["Ga", 0.8333, 0.1667, 0.3766], ["N", 0.1667, 0.6667, 0.363], ["N", 0.3333, 1.0, 0.363], ["N", 0.1667, 0.1667, 0.363], ["N", 0.3333, 0.5, 0.363], ["N", 0.5, 0.8333, 0.363], ["N", 0.5, 0.3333, 0.363], ["N", 0.6667, 0.6667, 0.363], ["N", 0.8333, 1.0, 0.363], ["N", 0.6667, 0.1667, 0.363], ["N", 0.8333, 0.5, 0.363], ["N", 0.0, 0.8333, 0.363], ["N", 1.0, 0.3333, 0.363], ["H", 0.3333, 1.0, 0.3413], ["H", 0.1667, 0.1667, 0.3413], ["H", 0.3333, 0.5, 0.3413], ["H", 0.5, 0.8333, 0.3413], ["H", 0.6667, 0.6667, 0.3413], ["H", 0.6667, 0.1667, 0.3413], ["H", 0.8333, 0.5, 0.3413], ["H", 0.0, 0.8333, 0.3413], ["H", 1.0, 0.3333, 0.3413], ["Ga", 0.9963, 0.4924, 0.997], ["Ga", 0.1695, 0.8289, 0.0005], ["Ga", 0.9776, 0.9773, 0.9993], ["Ga", 0.163, 0.3275, 0.002], ["Ga", 0.3318, 0.6643, 0.0019], ["Ga", 0.3264, 0.1542, 0.9997], ["Ga", 0.4897, 0.5, 0.9997], ["Ga", 0.6807, 0.8287, 0.0001], ["Ga", 0.5074, 0.0017, 0.997], ["Ga", 0.6709, 0.3391, 0.001], ["Ga", 0.8305, 0.6822, 0.9989], ["Ga", 0.8344, 0.1569, 0.0007], ["N", 0.1614, 0.6584, 0.0133], ["N", 0.3386, 0.9949, 0.0134], ["N", 0.1565, 0.154, 0.0115], ["N", 0.3259, 0.4954, 0.0156], ["N", 0.5064, 0.8322, 0.0112], ["N", 0.4948, 0.3295, 0.0121], ["N", 0.6566, 0.6544, 0.0155], ["N", 0.831, 0.9981, 0.0171], ["N", 0.6707, 0.17, 0.0129], ["N", 0.8387, 0.5099, 0.0116], ["N", 0.0069, 0.831, 0.0145], ["N", 0.9961, 0.33, 0.0132], ["Ga", 0.1649, 0.665, 0.0551], ["Ga", 0.3346, 0.9993, 0.0549], ["Ga", 0.1646, 0.1638, 0.0546], ["Ga", 0.3332, 0.4997, 0.0562], ["Ga", 0.5022, 0.8343, 0.0543], ["Ga", 0.4992, 0.3335, 0.0546], ["Ga", 0.6654, 0.665, 0.056], ["Ga", 0.8333, 0.0, 0.057], ["Ga", 0.667, 0.1666, 0.0548], ["Ga", 0.8354, 0.503, 0.0543], ["Ga", 0.001, 0.8332, 0.0556], ["Ga", 0.999, 0.3334, 0.0551], ["N", 0.0, 0.5, 0.069], ["N", 0.1667, 0.8333, 0.069], ["N", 0.0, 0.0, 0.069], ["N", 0.1667, 0.3333, 0.069], ["N", 0.3333, 0.6667, 0.069], ["N", 0.3333, 0.1667, 0.069], ["N", 0.5, 0.5, 0.069], ["N", 0.6667, 0.8333, 0.069], ["N", 0.5, 0.0, 0.069], ["N", 0.6667, 0.3333, 0.069], ["N", 0.8333, 0.6667, 0.069], ["N", 0.8333, 0.1667, 0.069], ["Ga", 0.0, 0.5, 0.1107], ["Ga", 0.1667, 0.8333, 0.1107], ["Ga", 0.0, 0.0, 0.1107], ["Ga", 0.1667, 0.3333, 0.1107], ["Ga", 0.3333, 0.6667, 0.1107], ["Ga", 0.3333, 0.1667, 0.1107], ["Ga", 0.5, 0.5, 0.1107], ["Ga", 0.6667, 0.8333, 0.1107], ["Ga", 0.5, 0.0, 0.1107], ["Ga", 0.6667, 0.3333, 0.1107], ["Ga", 0.8333, 0.6667, 0.1107], ["Ga", 0.8333, 0.1667, 0.1107], ["N", 0.1667, 0.6667, 0.1244], ["N", 0.3333, 1.0, 0.1244], ["N", 0.1667, 0.1667, 0.1244], ["N", 0.3333, 0.5, 0.1244], ["N", 0.5, 0.8333, 0.1244], ["N", 0.5, 0.3333, 0.1244], ["N", 0.6667, 0.6667, 0.1244], ["N", 0.8333, 1.0, 0.1244], ["N", 0.6667, 0.1667, 0.1244], ["N", 0.8333, 0.5, 0.1244], ["N", 0.0, 0.8333, 0.1244], ["N", 1.0, 0.3333, 0.1244], ["Ga", 0.1667, 0.6667, 0.1661], ["Ga", 0.3333, 1.0, 0.1661], ["Ga", 0.1667, 0.1667, 0.1661], ["Ga", 0.3333, 0.5, 0.1661], ["Ga", 0.5, 0.8333, 0.1661], ["Ga", 0.5, 0.3333, 0.1661], ["Ga", 0.6667, 0.6667, 0.1661], ["Ga", 0.8333, 1.0, 0.1661], ["Ga", 0.6667, 0.1667, 0.1661], ["Ga", 0.8333, 0.5, 0.1661], ["Ga", 0.0, 0.8333, 0.1661], ["Ga", 1.0, 0.3333, 0.1661], ["N", 0.0, 0.5, 0.1797], ["N", 0.1667, 0.8333, 0.1797], ["N", 0.0, 0.0, 0.1797], ["N", 0.1667, 0.3333, 0.1797], ["N", 0.3333, 0.6667, 0.1797], ["N", 0.3333, 0.1667, 0.1797], ["N", 0.5, 0.5, 0.1797], ["N", 0.6667, 0.8333, 0.1797], ["N", 0.5, 0.0, 0.1797], ["N", 0.6667, 0.3333, 0.1797], ["N", 0.8333, 0.6667, 0.1797], ["N", 0.8333, 0.1667, 0.1797], ["Ga", 0.0, 0.5, 0.2215], ["Ga", 0.1667, 0.8333, 0.2215], ["Ga", 0.0, 0.0, 0.2215], ["Ga", 0.1667, 0.3333, 0.2215], ["Ga", 0.3333, 0.6667, 0.2215], ["Ga", 0.3333, 0.1667, 0.2215], ["Ga", 0.5, 0.5, 0.2215], ["Ga", 0.6667, 0.8333, 0.2215], ["Ga", 0.5, 0.0, 0.2215], ["Ga", 0.6667, 0.3333, 0.2215], ["Ga", 0.8333, 0.6667, 0.2215], ["Ga", 0.8333, 0.1667, 0.2215], ["N", 0.1667, 0.6667, 0.2351], ["N", 0.3333, 1.0, 0.2351], ["N", 0.1667, 0.1667, 0.2351], ["N", 0.3333, 0.5, 0.2351], ["N", 0.5, 0.8333, 0.2351], ["N", 0.5, 0.3333, 0.2351], ["N", 0.6667, 0.6667, 0.2351], ["N", 0.8333, 1.0, 0.2351], ["N", 0.6667, 0.1667, 0.2351], ["N", 0.8333, 0.5, 0.2351], ["N", 0.0, 0.8333, 0.2351], ["N", 1.0, 0.3333, 0.2351], ["H", 0.3333, 1.0, 0.2568], ["H", 0.1667, 0.1667, 0.2568], ["H", 0.3333, 0.5, 0.2568], ["H", 0.5, 0.8333, 0.2568], ["H", 0.6667, 0.6667, 0.2568], ["H", 0.6667, 0.1667, 0.2568], ["H", 0.8333, 0.5, 0.2568], ["H", 0.0, 0.8333, 0.2568], ["H", 1.0, 0.3333, 0.2568], ["Sc", 0.8085, 0.4332, 0.9282], ["O", 0.2339, 0.8839, 0.6333], ["Sc", 0.9999, 0.2797, 0.9349], ["O", 0.5459, 0.0705, 0.8827], ["Sc", 0.3911, 0.7302, 0.7315], ["O", 0.3025, 0.0634, 0.9003], ["O", 0.7336, 0.9839, 0.8928], ["N", 0.6215, 0.3044, 0.6407], ["O", 0.9942, 0.4276, 0.7855], ["O", 0.2803, 0.0488, 0.7285], ["O", 0.8737, 0.2691, 0.7283], ["Sc", 0.9609, 0.8248, 0.7711], ["O", 0.3872, 0.9009, 0.7078], ["Sc", 0.6528, 0.6947, 0.6591], ["N", 0.075, 0.0159, 0.8473], ["O", 0.9944, 0.51, 0.6407], ["N", 0.354, 0.3853, 0.6928], ["Si", 0.7588, 0.3722, 0.855], ["Sc", 0.335, 0.9811, 0.9363], ["O", 0.487, 0.7838, 0.8582], ["O", 0.9853, 0.764, 0.8703], ["Sc", 0.2892, 0.5069, 0.6601], ["N", 0.5105, 0.6171, 0.813], ["O", 0.0913, 0.2254, 0.9034], ["Sc", 0.1577, 0.6645, 0.9357], ["O", 0.5525, 0.5499, 0.8693], ["Sc", 0.8146, 0.4621, 0.791], ["O", 0.3305, 0.8717, 0.8303], ["N", 0.7504, 0.6924, 0.9053], ["O", 0.1312, 0.0472, 0.7863], ["O", 0.8142, 0.6797, 0.6404], ["N", 0.5527, 0.3722, 0.9092], ["O", 0.6682, 0.5248, 0.8038], ["N", 0.802, 0.2455, 0.86], ["O", 0.9878, 0.1957, 0.8032], ["O", 0.6297, 0.5918, 0.6987], ["N", 0.1062, 0.1175, 0.6891], ["O", 0.0298, 0.007, 0.636], ["O", 0.7756, 0.9681, 0.6843], ["Sc", 0.963, 0.6468, 0.6615], ["O", 0.842, 0.1339, 0.6359], ["N", 0.7386, 0.7583, 0.7746], ["O", 0.099, 0.354, 0.6872], ["Si", 0.3079, 0.4977, 0.9495], ["Sc", 0.4839, 0.4265, 0.8324], ["O", 0.5511, 0.1336, 0.7349], ["N", 0.7881, 0.783, 0.8369], ["N", 0.9959, 0.9142, 0.9176], ["O", 0.1926, 0.8232, 0.9614], ["Sc", 0.1242, 0.0639, 0.8894], ["O", 0.1771, 0.6518, 0.7287], ["O", 0.6739, 0.8619, 0.6376], ["Sc", 0.9678, 0.3328, 0.8268], ["O", 0.6874, 0.2672, 0.7808], ["N", 0.4355, 0.1333, 0.6799], ["O", 0.5929, 0.8734, 0.741], ["O", 0.3286, 0.6959, 0.7769], ["Sc", 0.8051, 0.6086, 0.7238], ["O", 0.0165, 0.7928, 0.8135], ["Si", 0.6888, 0.6897, 0.8085], ["Si", 0.1842, 0.2806, 0.7038], ["O", 0.3386, 0.3282, 0.7979], ["Si", 0.9313, 0.7524, 0.9032], ["Sc", 0.1472, 0.8208, 0.7222], ["Sc", 0.2774, 0.1812, 0.7613], ["Sc", 0.9772, 0.2416, 0.7613], ["N", 0.8804, 0.5301, 0.6959], ["O", 0.9667, 0.6422, 0.9205], ["O", 0.7758, 0.4807, 0.882], ["Sc", 0.3862, 0.8756, 0.8711], ["Si", 0.6992, 0.1147, 0.9455], ["N", 0.5418, 0.002, 0.6421], ["Sc", 0.2319, 0.9347, 0.8032], ["Si", 0.7172, 0.1247, 0.8859], ["N", 0.4319, 0.6664, 0.6887], ["N", 0.4531, 0.4965, 0.9596], ["O", 0.1575, 0.8233, 0.7677], ["Si", 0.7074, 0.8951, 0.7667], ["O", 0.2969, 0.6303, 0.9629], ["O", 0.3402, 0.145, 0.9604], ["N", 0.7097, 0.155, 0.68], ["Sc", 0.4876, 0.5002, 0.7748], ["Sc", 0.4602, 0.2135, 0.8798], ["O", 0.2554, 0.5016, 0.9169], ["O", 0.1684, 0.3499, 0.9621], ["Sc", 0.241, 0.3848, 0.8808], ["Sc", 0.7104, 0.0744, 0.7213], ["Sc", 0.9271, 0.9768, 0.7126], ["O", 0.1705, 0.3405, 0.634], ["O", 0.6346, 0.9162, 0.7952], ["Sc", 0.902, 0.362, 0.6904], ["O", 0.8985, 0.607, 0.7619], ["N", 0.7714, 0.2265, 0.9176], ["Sc", 0.192, 0.0153, 0.6597], ["O", 0.2889, 0.8075, 0.9096], ["N", 0.5351, 0.0294, 0.9561], ["Si", 0.4651, 0.55, 0.7057], ["N", 0.9542, 0.8192, 0.7255], ["O", 0.5947, 0.3205, 0.8462], ["N", 0.8513, 0.0302, 0.7495], ["N", 0.8243, 0.8292, 0.9733], ["Sc", 0.1266, 0.6238, 0.7687], ["O", 0.1604, 0.2667, 0.7391], ["O", 0.984, 0.4585, 0.9545], ["O", 0.5078, 0.3349, 0.7548], ["Sc", 0.49, 0.3384, 0.9492], ["Sc", 0.8187, 0.8892, 0.9318], ["Si", 0.5811, 0.1598, 0.66], ["Sc", 0.4534, 0.7779, 0.8115], ["Sc", 0.341, 0.8326, 0.6616], ["O", 0.6829, 0.377, 0.9618], ["Sc", 0.028, 0.1717, 0.6539], ["O", 0.4929, 0.5203, 0.6392], ["O", 0.326, 0.2777, 0.8613], ["Si", 0.7063, 0.0174, 0.6562], ["Si", 0.6511, 0.526, 0.8921], ["Si", 0.9642, 0.8422, 0.8417], ["Si", 0.5425, 0.2119, 0.7651], ["Sc", 0.1454, 0.1867, 0.8212], ["O", 0.8748, 0.4661, 0.8314], ["O", 0.142, 0.819, 0.6796], ["O", 0.439, 0.5639, 0.7396], ["O", 0.3142, 0.1868, 0.6352], ["Sc", 0.6573, 0.7784, 0.8685], ["O", 0.1435, 0.3703, 0.8459], ["O", 0.3152, 0.6722, 0.6368], ["N", 0.8393, 0.1166, 0.9604], ["Sc", 0.4617, 0.3264, 0.6596], ["O", 0.4019, 0.1047, 0.7826], ["Si", 0.416, 0.0615, 0.7123]]}, "definitions": "The barrier for holes is the channel's valence edge less the insulator's, and that for electrons is the insulator's conduction edge less the channel's. By our own rule, the glass's valence edge passes over one filled level for every 20 anions, which in oxides usually puts it 0.2 to 0.7 eV under the highest, and with nitrogen can put it further. Its conduction edge passes over up to as many empty levels that are spread over fewer than ten atoms.", "run_times": ["r²SCAN and HSE06 on the channel's crystal (4 atoms): 11 s on 16 vCPUs (Intel Xeon).", "melt, quench and vibrations of the glass with PET-MAD, 6 runs (112 atoms): 2,162 to 3,816 s each on 4 vCPUs (AMD EPYC).", "r²SCAN relaxation of the glass in the DFT code, 6 runs (112 atoms): 128 to 988 s each on 16 vCPUs (AMD EPYC, Intel Xeon).", "levels of the glass in the DFT code, once with HSE06 and twice with dielectric-dependent PBE0, 6 runs (112 atoms): 221 to 437 s each on 16 vCPUs (AMD EPYC).", "melt and quench of the insulator on the channel with PET-MAD, 10 runs (298 atoms): 1,197 to 2,655 s each on 16 vCPUs (AMD EPYC, Intel Xeon).", "r²SCAN relaxation of the stack in the DFT code, 10 runs (388 atoms): 313 to 947 s each on 16 vCPUs (AMD EPYC, Intel Xeon)."]}